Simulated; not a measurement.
{"series": "Ions by the loss of NMe2 from V(NMe2)ₙ, in the gas", "what_changes": "the number of NMe2 ligands, n", "about": "These values are gathered from the members' own records, and the series may have further members that aren't given here. A pair of members is compared in the methods that have both. The methods disagree on it if two put it in opposite orders, each by more than any stated margin, and it's otherwise too close to tell if one is within that margin. Signs are counted likewise. A percentage is null where the mean size is within the margin. Agreement between methods doesn't show that they're right.", "quantities": [{"quantity": "the threshold at 0 K of dissociative attachment, with the electron on what is lost, in eV", "methods_and_checks": ["A threshold is the least energy that an electron has to bring for the parts at rest, with no barrier or resonance calculated, and a negative one means that the step gives out energy. Single points in PySCF, in a triple-zeta basis with diffuse functions (quadruple zeta for CCSD(T)), on ωB97X-D3(BJ) structures, with a shared spin–orbit shift and, unless the value is vertical, zero-point energy. A member may never have been made. Each ion has the lowest form that any start reached. Other isomers weren't searched for, and may lie lower. Thresholds of attachment aren't checked against measurements."], "members": [{"member": "e⁻ + V(NMe2) → V + NMe2⁻", "note": "The methods disagree on the spin of V: the sextet is lower in PBE0-D3(BJ) and r²SCAN-D4, by up to 0.53 eV. The relaxed V is taken as the quartet in every method.", "ωB97M-V": 2.31, "PBE0-D3(BJ)": 2.9, "r²SCAN-D4": 3.09, "B2GP-PLYP-D3(BJ)": 2.34, "CCSD(T)": 2.47}, {"member": "e⁻ + V(NMe2)2 → V(NMe2) + NMe2⁻", "ωB97M-V": 2.7, "PBE0-D3(BJ)": 2.67, "r²SCAN-D4": 2.71, "B2GP-PLYP-D3(BJ)": 2.81, "CCSD(T)": 2.99}, {"member": "e⁻ + V(NMe2)3 → V(NMe2)2 + NMe2⁻", "ωB97M-V": 2.57, "PBE0-D3(BJ)": 2.57, "r²SCAN-D4": 2.62, "B2GP-PLYP-D3(BJ)": 2.73}, {"member": "e⁻ + V(NMe2)4 → V(NMe2)3 + NMe2⁻", "ωB97M-V": 2.42, "PBE0-D3(BJ)": 2.49, "r²SCAN-D4": 2.63, "B2GP-PLYP-D3(BJ)": 2.88}], "agreement": {"margin": 0.05, "all methods": {"on_each_member's_sign": {"agree": 4, "disagree": 0}, "on_each_pair's_order": {"agree": 1, "disagree": 5}}, "PBE0-D3(BJ) against ωB97M-V": {"on_each_member's_sign": {"agree": 4, "disagree": 0}, "on_each_pair's_order": {"agree": 3, "disagree": 3}, "mean_difference": 0.157, "mean_absolute_difference_as_percent_of_the_mean_size": 6.9, "mean_absolute_difference_in_changes_between_members_as_percent_of_their_mean_size": 146.2}, "r²SCAN-D4 against ωB97M-V": {"on_each_member's_sign": {"agree": 4, "disagree": 0}, "on_each_pair's_order": {"agree": 2, "disagree": 3, "too_close_to_tell": 1}, "mean_difference": 0.262, "mean_absolute_difference_as_percent_of_the_mean_size": 10.5, "mean_absolute_difference_in_changes_between_members_as_percent_of_their_mean_size": 187.1}, "B2GP-PLYP-D3(BJ) against ωB97M-V": {"on_each_member's_sign": {"agree": 4, "disagree": 0}, "on_each_pair's_order": {"agree": 4, "disagree": 2}, "mean_difference": 0.19, "mean_absolute_difference_as_percent_of_the_mean_size": 7.6, "mean_absolute_difference_in_changes_between_members_as_percent_of_their_mean_size": 101.5}, "CCSD(T) against ωB97M-V": {"on_each_member's_sign": {"agree": 2, "disagree": 0}, "on_each_pair's_order": {"agree": 1, "disagree": 0}, "mean_difference": 0.225, "mean_absolute_difference_as_percent_of_the_mean_size": 9.0, "mean_absolute_difference_in_changes_between_members_as_percent_of_their_mean_size": 33.3}}}, {"quantity": "the threshold at 0 K of dissociative ionisation, in eV", "methods_and_checks": ["A threshold is the least energy that an electron has to bring for the parts at rest, with no barrier or resonance calculated, and a negative one means that the step gives out energy. Single points in PySCF, in a triple-zeta basis with diffuse functions (quadruple zeta for CCSD(T)), on ωB97X-D3(BJ) structures, with a shared spin–orbit shift and, unless the value is vertical, zero-point energy. A member may never have been made. Each ion has the lowest form that any start reached. Other isomers weren't searched for, and may lie lower. The check that follows covers only the members that are marked as within it. On 16 measured thresholds of dissociative ionisation (of halomethanes, three hydrides and three carbonyls), ωB97M-V is off by a mean of 0.25 eV (2.1%), which passes the limit of 3% that was set beforehand, as do its trends."], "members": [{"member": "e⁻ + V(NMe2) → V⁺ + NMe2 + 2 e⁻", "note": "ωB97M-V is 0.44 eV from CCSD(T) for this value, so the main value is unsure.", "ωB97M-V": 9.41, "PBE0-D3(BJ)": 9.67, "r²SCAN-D4": 9.87, "B2GP-PLYP-D3(BJ)": 9.48, "CCSD(T)": 9.84}, {"member": "e⁻ + V(NMe2)2 → V(NMe2)⁺ + NMe2 + 2 e⁻", "note": "ωB97M-V is 0.39 eV from CCSD(T) for this value, so the main value is unsure.", "ωB97M-V": 9.24, "PBE0-D3(BJ)": 9.24, "r²SCAN-D4": 9.3, "B2GP-PLYP-D3(BJ)": 9.33, "CCSD(T)": 9.62}, {"member": "e⁻ + V(NMe2)3 → V(NMe2)2⁺ + NMe2 + 2 e⁻", "note": "In the reference determinant of B2GP-PLYP-D3(BJ), V(NMe2)2⁺ is a mixture of spins (⟨S²⟩ is 2.20, against 2.00 for a pure triplet), which makes B2GP-PLYP-D3(BJ) less sure.", "ωB97M-V": 9.13, "PBE0-D3(BJ)": 8.97, "r²SCAN-D4": 8.82, "B2GP-PLYP-D3(BJ)": 9.07}, {"member": "e⁻ + V(NMe2)4 → V(NMe2)3⁺ + NMe2 + 2 e⁻", "note": "In the reference determinant of B2GP-PLYP-D3(BJ), V(NMe2)3⁺ is a mixture of spins (⟨S²⟩ is 1.17, against 0.75 for a pure doublet), which makes B2GP-PLYP-D3(BJ) less sure.", "ωB97M-V": 8.94, "PBE0-D3(BJ)": 8.77, "r²SCAN-D4": 8.63, "B2GP-PLYP-D3(BJ)": 9.13}], "agreement": {"margin": 0.05, "all methods": {"on_each_member's_sign": {"agree": 4, "disagree": 0}, "on_each_pair's_order": {"agree": 5, "disagree": 1}}, "PBE0-D3(BJ) against ωB97M-V": {"on_each_member's_sign": {"agree": 4, "disagree": 0}, "on_each_pair's_order": {"agree": 6, "disagree": 0}, "mean_difference": -0.0175, "mean_absolute_difference_as_percent_of_the_mean_size": 1.6, "mean_absolute_difference_in_changes_between_members_as_percent_of_their_mean_size": 95.4}, "r²SCAN-D4 against ωB97M-V": {"on_each_member's_sign": {"agree": 4, "disagree": 0}, "on_each_pair's_order": {"agree": 6, "disagree": 0}, "mean_difference": -0.025, "mean_absolute_difference_as_percent_of_the_mean_size": 3.1, "mean_absolute_difference_in_changes_between_members_as_percent_of_their_mean_size": 176.3}, "B2GP-PLYP-D3(BJ) against ωB97M-V": {"on_each_member's_sign": {"agree": 4, "disagree": 0}, "on_each_pair's_order": {"agree": 5, "disagree": 1}, "mean_difference": 0.0725, "mean_absolute_difference_as_percent_of_the_mean_size": 1.1, "mean_absolute_difference_in_changes_between_members_as_percent_of_their_mean_size": 50.7}, "CCSD(T) against ωB97M-V": {"on_each_member's_sign": {"agree": 2, "disagree": 0}, "on_each_pair's_order": {"agree": 1, "disagree": 0}, "mean_difference": 0.405, "mean_absolute_difference_as_percent_of_the_mean_size": 4.3, "mean_absolute_difference_in_changes_between_members_as_percent_of_their_mean_size": 29.4}}}, {"quantity": "the threshold at 0 K of dissociative attachment, with the electron on what remains, in eV", "methods_and_checks": ["A threshold is the least energy that an electron has to bring for the parts at rest, with no barrier or resonance calculated, and a negative one means that the step gives out energy. Single points in PySCF, in a triple-zeta basis with diffuse functions (quadruple zeta for CCSD(T)), on ωB97X-D3(BJ) structures, with a shared spin–orbit shift and, unless the value is vertical, zero-point energy. A member may never have been made. Each ion has the lowest form that any start reached. Other isomers weren't searched for, and may lie lower. Thresholds of attachment aren't checked against measurements."], "members": [{"member": "e⁻ + V(NMe2) → V⁻ + NMe2", "ωB97M-V": 2.33, "PBE0-D3(BJ)": 2.51, "r²SCAN-D4": 2.58, "B2GP-PLYP-D3(BJ)": 2.48, "CCSD(T)": 2.61}, {"member": "e⁻ + V(NMe2)2 → V(NMe2)⁻ + NMe2", "ωB97M-V": 2.51, "PBE0-D3(BJ)": 2.63, "r²SCAN-D4": 2.74, "B2GP-PLYP-D3(BJ)": 2.71, "CCSD(T)": 2.77}, {"member": "e⁻ + V(NMe2)3 → V(NMe2)2⁻ + NMe2", "note": "The triplet of V(NMe2)2⁻ lies too close to its quintet to be sure of its spin.", "ωB97M-V": 2.72, "PBE0-D3(BJ)": 2.59, "r²SCAN-D4": 2.72, "B2GP-PLYP-D3(BJ)": 2.91}, {"member": "e⁻ + V(NMe2)4 → V(NMe2)3⁻ + NMe2", "ωB97M-V": 2.24, "PBE0-D3(BJ)": 2.31, "r²SCAN-D4": 2.64, "B2GP-PLYP-D3(BJ)": 2.87}], "agreement": {"margin": 0.05, "all methods": {"on_each_member's_sign": {"agree": 4, "disagree": 0}, "on_each_pair's_order": {"agree": 2, "disagree": 2, "too_close_to_tell": 2}}, "PBE0-D3(BJ) against ωB97M-V": {"on_each_member's_sign": {"agree": 4, "disagree": 0}, "on_each_pair's_order": {"agree": 5, "disagree": 0, "too_close_to_tell": 1}, "mean_difference": 0.06, "mean_absolute_difference_as_percent_of_the_mean_size": 5.1, "mean_absolute_difference_in_changes_between_members_as_percent_of_their_mean_size": 60.5}, "r²SCAN-D4 against ωB97M-V": {"on_each_member's_sign": {"agree": 4, "disagree": 0}, "on_each_pair's_order": {"agree": 4, "disagree": 1, "too_close_to_tell": 1}, "mean_difference": 0.22, "mean_absolute_difference_as_percent_of_the_mean_size": 9.0, "mean_absolute_difference_in_changes_between_members_as_percent_of_their_mean_size": 75.3}, "B2GP-PLYP-D3(BJ) against ωB97M-V": {"on_each_member's_sign": {"agree": 4, "disagree": 0}, "on_each_pair's_order": {"agree": 3, "disagree": 2, "too_close_to_tell": 1}, "mean_difference": 0.292, "mean_absolute_difference_as_percent_of_the_mean_size": 11.9, "mean_absolute_difference_in_changes_between_members_as_percent_of_their_mean_size": 89.5}, "CCSD(T) against ωB97M-V": {"on_each_member's_sign": {"agree": 2, "disagree": 0}, "on_each_pair's_order": {"agree": 1, "disagree": 0}, "mean_difference": 0.27, "mean_absolute_difference_as_percent_of_the_mean_size": 11.2, "mean_absolute_difference_in_changes_between_members_as_percent_of_their_mean_size": 11.1}}}]}